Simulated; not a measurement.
{"formula": "Mg3(PO4)2", "space_group": "P2_1/c", "property": "orbital make-up of the electronic states", "method": {"name": "r²SCAN, with Löwdin's projections of the states", "program": "our DFT code", "known_error": "In our tests on 61 crystals, our DFT code and VASP agreed within 0.05 eV on a centre and 1 point on a share nine times in ten, but another choice of orbitals often changes a share by 10 to 60% of itself, and typically moves a centre by 0.1 eV, or by 0.3 for an early metal's d and 0.7 for a metal's p."}, "notes": ["Our DFT code projects the states on free atoms' orbitals, made orthogonal by Löwdin's method, and our own script averages over energy, so counts and shares are approximate.", "A shell's centre is the mean energy of the middle 80% of its filled states, over all its element's atoms, and its marks are the means around their 10% and 90% points. Its count includes its share of the bonds, so a formally empty shell has one too.", "What a shell has below the lowest energy that is counted, as in the 2s bands of N, O and F, is left out, so its count can be short.", "Energies are from the valence-band top, and states are counted down to −12 eV. A shell may have gaps between its marks, so its centre is a mean and needn't be a level. Weight in a distant band can pull a mark far out, and the centre too.", "The shares of the highest filled and the lowest empty state are means over any states that are degenerate with them. Those within 0.3 eV can differ, since a flatter band nearby can outweigh that state.", "The remaining notes are on the crystal's structure and ground state.", "The gap in r²SCAN is typically 20 to 30% too narrow, by our tests."], "caution": "Some of these results are doubtful; see the notes after them.", "values": {"filled_shells": {"P 3p": {"electrons_per_atom": 1.0, "centre_eV": -4.9, "lower_mark_eV": -5.7, "upper_mark_eV": -2.8}, "O 2p": {"electrons_per_atom": 5.2, "centre_eV": -2.61, "lower_mark_eV": -5.8, "upper_mark_eV": -0.5}}, "shares_within_0.3_eV_of_the_valence_band_top_percent": {"O 2p": 99, "the rest": 1}, "shares_within_0.3_eV_of_the_conduction_band_bottom_percent": {"O 2p": 3, "P 3p": 1, "the rest": 96}, "shares_of_the_highest_filled_state_percent": {"O 2p": 99, "the rest": 1}, "shares_of_the_lowest_empty_state_percent": {"O 2p": 1, "P 3p": 1, "the rest": 98}}, "structure": {"cell": {"a": 5.899, "b": 4.735, "c": 10.198, "beta": 90.6}, "sites": [["Mg", "2a", 0, 0, 0], ["Mg", "4e", 0.2614, 0.0121, 0.7228], ["P", "4e", 0.2444, 0.5756, 0.903], ["O", "4e", 0.033, 0.7306, 0.8384], ["O", "4e", 0.2249, 0.2454, 0.3957], ["O", "4e", 0.2437, 0.6876, 0.0445], ["O", "4e", 0.442, 0.6911, 0.8231]], "relaxed_in": "r²SCAN", "starting_structure": "a calculated one from the Materials Project"}, "ground_state": {"method": "r²SCAN", "program": "our DFT code", "energy_above_hull_meV_per_atom": 0, "magnetic_order": "none"}, "notes_on_the_results": {"notes": ["The rest of the states lies in shells that aren't named, such as most elements' outer s, or in no orbital, as between the atoms. At the conduction-band bottom it is so large that the named shells are a poor description. Most metals' empty p shells aren't projected on, so their neighbours' counts and shares take in part of that weight."]}, "run_times": {"this_property": ["Our DFT code, r²SCAN single point with density of states (26 atoms, 90 k-points, 720-point k-mesh for the density of states): 33 s on 16 vCPUs (AMD EPYC)."]}}